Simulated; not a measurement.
{"formula": "BaTeSe4", "space_group": "C2/c", "property": "relaxed structure and formation energy", "method": {"name": "r²SCAN+rVV10", "program": "dft"}, "notes": ["The hull is built from a list of measured and predicted phases of these elements, in the same method. Most of those were relaxed by a learned potential and then loosely by DFT, which in a few left the potential's cell as it was.", "A label such as Se1 counts that element's sites, in the structure's order.", "The formation energy is relative to bcc Ba, trigonal Te and trigonal Se.", "Our list of phases has no other structure of this formula, so none was compared."], "values": {"formation_energy_eV_per_atom": -0.768, "energy_above_hull_meV_per_atom": 93, "cohesive_energy_eV_per_atom": 3.36, "band_gap_eV": 0.0, "states_at_fermi_level_per_eV_per_atom": null, "unenhanced_sommerfeld_coefficient_mJ_per_K2_per_mol_of_atoms": null, "density_g_per_cm3": 5.17, "volume_Å3_per_atom": 31.12, "magnetic_order": "none", "formation_energy_with_spin_orbit_eV_per_atom": -0.767, "band_gap_with_spin_orbit_eV": 0.0, "states_at_fermi_level_with_spin_orbit_per_eV_per_atom": null, "dimensions_of_bonding": 3, "is_polar": false, "nearest_neighbours_Å": {"Se–Se": 2.42, "Te–Se": 2.81, "Ba–Se": 3.3}, "neighbours": {"Ba": "12 Se (8 at 3.30 to 3.43 and 4 at 4.17 to 4.22 Å)", "Te": "4 Se at 2.81 Å [TeSe₄ square]", "Se1": "1 Se at 2.42 Å, 1 Te at 2.81 Å (Se–Se–Te 101°) and 3 Ba (1 at 3.32, 1 at 3.41 and 1 at 4.17 Å)", "Se2": "2 Se at 2.67 Å, 1 Te at 2.81 Å and 3 Ba (1 at 3.30, 1 at 3.43 and 1 at 4.22 Å)"}, "shortest_distances_of_other_pairs_Å": {"Ba–Te": 4.53}, "lowest_mixture_of_other_formulas": [{"formula": "BaTeSe3", "space_group": "Pnma", "share_of_atoms": 0.833, "formation_energy_eV_per_atom": -1.033, "structure_is_by_analogy": true}, {"formula": "Se", "share_of_atoms": 0.167}], "energy_above_that_mixture_meV_per_atom": 93}, "structure": {"cell": {"a": 12.021, "b": 5.197, "c": 12.055, "beta": 97.39}, "sites": [["Ba", "4e", 0, 0.1693, 0.25], ["Te", "4c", 0.25, 0.25, 0], ["Se", "8f", 0.0143, 0.2237, 0.9778], ["Se", "8f", 0.2321, 0.2189, 0.7661]], "relaxed_in": "r²SCAN+rVV10", "before_relaxation": {"source": "a calculated one from the Alexandria database", "space_group": "C2/c", "cell": {"a": 12.303, "b": 5.311, "c": 12.422, "beta": 94.21}, "sites": [["Ba", "4e", 0, 0.1185, 0.25], ["Te", "4c", 0.25, 0.25, 0], ["Se", "8f", 0.0188, 0.2223, 0.9814], ["Se", "8f", 0.2491, 0.1612, 0.7773]]}}, "notes_on_the_results": {"notes": ["DFT reaches this structure both by itself and after a learned potential has taken the relaxation's first steps. No distortion of lower symmetry was looked for, except any that an order of spins or orbitals brings, so the crystal may be unstable against one.", "Its filled and empty bands overlap or come close between the points of the k-mesh that was tried first. So its energy is from a series of denser meshes, the last two of which agree within 1 meV per atom.", "The values with spin–orbit coupling rest on a further run, with no atom moved. All the others leave it out. Its states at the Fermi level have no value with spin–orbit coupling, since the further runs, on their own k-points, don't agree well enough with the ground state.", "Through its 12 Se, Ba shares faces with 2 Ba, and edges with 8 Ba and 6 Te. Through its 4 Se, Te shares edges with 6 Ba.", "No moments survive from a start with parallel spins.", "It has no gap, as the valence and conduction bands overlap, by at least 0.21 eV.", "With spin–orbit coupling it has no gap, as the valence and conduction bands overlap by at least 0.20 eV. Without it there is none, as they overlap by at least 0.21 eV. The two overlaps come from different k-points, so a change in them needn't all be the coupling's.", "No value is given for the states at the Fermi level or the Sommerfeld coefficient, since the k-mesh may be too coarse for them."], "on_the_method": {"known_error": "On compounds with a large volume per atom in our tests, it missed measured formation enthalpies by 0.06 eV per atom and volumes by 1.7% on average. Its competing phases and elements may have used any of our builds. Put on one zero, their energies agreed within 0.13 meV per atom in nine of ten, but about one magnetic run in fifty ended in another state."}}, "run_times": {"relaxation_and_ground_state": ["The learned potential PET-MAD, first guess at the structure, which DFT may not use (12 atoms): 10 s on 4 vCPUs (Intel Xeon).", "r²SCAN+rVV10 single point, 6 runs (12 atoms): from 9 s (30 k-points, light settings) to 20 s (24 k-points, spin-polarised) on 4 vCPUs (AMD EPYC), summing to 84 s.", "r²SCAN+rVV10 single point, 2 runs (12 atoms): 7 s (108 k-points) and 9 s (96 k-points) on 16 vCPUs (AMD EPYC).", "r²SCAN+rVV10 relaxation, 4 runs (12 atoms): from 17 s (48 k-points, 7 steps) to 35 s (108 k-points, 11 steps) on 16 vCPUs (AMD EPYC), summing to 1.8 min.", "r²SCAN+rVV10 single point with band energies, 3 runs (12 atoms, 72 k-points): from 9 s (bands at 21 k-points) to 23 s (bands at 147 k-points) on 16 vCPUs (AMD EPYC), summing to 42 s.", "r²SCAN+rVV10 single point, 2 runs (12 atoms): 2.3 min (588 k-points) and 2.5 min (240 k-points) on 4 vCPUs (Intel Xeon).", "r²SCAN+rVV10 single point, 2 runs (12 atoms, 1,440 k-points): 60 s to 2.0 min each on 16 vCPUs (Intel Xeon).", "r²SCAN+rVV10 relaxation, 2 runs (12 atoms): 47 s (240 k-points, 7 steps) and 3.0 min (1,440 k-points, 6 steps) on 16 vCPUs (Intel Xeon).", "r²SCAN+rVV10 single point with band energies, 3 runs (12 atoms, 144 k-points): from 41 s (bands at 27 k-points) to 2.0 min (bands at 15 k-points) on 4 vCPUs (Intel Xeon), summing to 4.3 min.", "r²SCAN+rVV10 single point with density of states (12 atoms, 60 k-points, 480-point k-mesh for the density of states): 66 s on 4 vCPUs (Intel Xeon).", "r²SCAN+rVV10+SOC single point with density of states (12 atoms, 60 k-points, 480-point k-mesh for the density of states): 86 s on 16 vCPUs (Intel Xeon).", "r²SCAN+rVV10+SOC single point with band energies (12 atoms, 60 k-points, bands at 11 k-points): 72 s on 4 vCPUs (Intel Xeon).", "Together these used 3.8 vCPU-hours."]}}